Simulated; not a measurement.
{"formula": "K2RuO3", "space_group": "P6_3/m", "property": "effective masses", "method": {"name": "r²SCAN without spin–orbit coupling or phonons, as the bare bands' conductivity masses, averaged over each edge's carriers at 300 K", "program": "The DFT code and BoltzTraP2 26.3.1"}, "notes": ["A carrier's mass is the harmonic mean over directions.", "The distance to the next band is the least at one k-point, among the states within 0.1 eV of the edge.", "The moments are held in their order, which a real crystal may have lost at 300 K. Another order, even of nearly the same energy, can halve or double a heavy mass.", "Values are capped at 50 mₑ. A heavier mass is only rough, and the interpolation's noise can make it far too light.", "The remaining notes are on the crystal's structure and ground state.", "r²SCAN can choose the wrong magnetic order, or give one to a crystal that really has none."], "caution": "Some of these results are doubtful; see the notes after them.", "structure": {"cell": {"a": 6.381, "c": 7.197}, "sites": [["K", "2b", 0, 0, 0], ["K", "2c", "1/3", "2/3", 0.25], ["Ru", "2d", "2/3", "1/3", 0.25], ["O", "6h", 0.3595, 0.1016, 0.25]], "relaxed_in": "r²SCAN", "starting_structure": "a calculated one from the Open Quantum Materials Database"}, "values": {"electron_mass_mₑ": "over 50", "electron_masses_by_direction_mₑ": {"in the ab plane": "over 50", "along c": "over 50"}, "electron_density_of_states_mass_mₑ": 47, "effective_density_of_conduction_states_at_300_K_per_cm3": 8.2e+21, "conduction_bottom_at": "L", "distance_to_the_next_conduction_band_of_its_spin_eV": 0.0, "hole_mass_mₑ": "over 50", "hole_masses_by_direction_mₑ": {"in the ab plane": "over 50", "along c": "over 50"}, "hole_density_of_states_mass_mₑ": 29, "effective_density_of_valence_states_at_300_K_per_cm3": 4e+21, "valence_top_at": "H", "distance_to_the_next_valence_band_of_its_spin_eV": 0.0}, "ground_state": {"method": "r²SCAN", "program": "dft", "energy_above_hull_meV_per_atom": 21, "magnetic_order": "antiferromagnetic"}, "notes_on_the_results": {"notes": ["Electrons, whose edge lies at L: 200 mₑ in the ab plane and 320 along c, with a harmonic mean of 230. Their density-of-states mass, with all bands and valleys, is 47.3 mₑ. At the edge's own wavevector, the next band of its spin lies 0.05 eV higher. Among the states within 0.1 eV of the edge, that vertical distance falls to zero.", "The valence band comes within 0.02 eV of its top at L too.", "Holes, whose edge lies at H: 140 mₑ in the ab plane and 65 along c, with a harmonic mean of 100. Their band comes within 0.02 eV of that edge at L, where the gap counts as direct. Their density-of-states mass, with all bands and valleys, is 29.3 mₑ. At the edge's own wavevector, the next band of its spin lies 0.06 eV lower. Among the states within 0.1 eV of the edge, that vertical distance falls to zero.", "The gap of these bands, 1.97 eV, is well under HSE06's, 3.39, so their edges may be other states than the real ones, or have other shapes.", "The remaining notes are on the crystal's structure and ground state.", "The crystal's relaxation began in space group P-3 with 12 atoms in the primitive cell, and ended within 0.03 Å of the higher symmetry of space group P6_3/m.", "Without a U, the gap in r²SCAN of a compound with moments on an open d shell can be several times too narrow.", "The ground state leaves out spin–orbit coupling, which is strong on Ru, and can change or remove the moments, and with them the order and any gap."], "on_the_method": {"known_error": "We have no test on magnets or on bands as narrow as its electrons' and holes', whose masses depend strongly on the functional, and whose real carriers often hop as small polarons."}}, "run_times": {"this_property": ["r²SCAN single point with band energies, 4 runs (12 atoms, 144 k-points, spin-polarised): from 20 s (bands at 36 k-points) to 1.8 min (bands at 320 k-points) on 16 vCPUs (Intel Xeon), summing to 3.4 min.", "BoltzTraP2, band interpolation and Boltzmann transport (12 atoms, 10 bands, 52 irreducible k-points): 4 s on 4 vCPUs (AMD EPYC).", "Together these used 54 vCPU-minutes."]}}